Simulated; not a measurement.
{"formula": "K2MgSiTe4", "space_group": "I-42m", "property": "effective masses", "method": {"name": "r²SCAN+rVV10 without spin–orbit coupling or phonons, as the bare bands' conductivity masses, averaged over each edge's carriers at 300 K", "program": "The DFT code and BoltzTraP2 26.3.1", "known_error": "In our tests against HSE06 with spin–orbit coupling, r²SCAN's mean masses were 8% off for the electrons of 12 semiconductors and 13% off for the holes of nine, which were mostly too light."}, "notes": ["A carrier's mass is the harmonic mean over directions.", "The distance to the next band is the least at one k-point, among the states within 0.1 eV of the edge.", "Spin–orbit coupling on its heavy atoms can change the masses markedly.", "Coordinates of k are in the reciprocal axes of the conventional cell.", "The remaining notes are on the crystal's structure and ground state.", "The gap in r²SCAN+rVV10 is typically 20 to 30% too narrow, by our tests.", "With spin–orbit coupling a gap in r²SCAN+rVV10 is usually too narrow, so it needn't be nearer the real one than the gap without."], "caution": "Some of these results are doubtful; see the notes after them.", "values": {"electron_mass_mₑ": 0.4, "electron_masses_by_direction_mₑ": {"in the ab plane": 0.4, "along c": 0.42}, "electron_density_of_states_mass_mₑ": 0.4, "effective_density_of_conduction_states_at_300_K_per_cm3": 6.2e+18, "conduction_bottom_at": "zone-boundary point k = (1, 0, 0)", "distance_to_the_next_conduction_band_eV": 1.96, "hole_mass_mₑ": 0.9, "hole_masses_by_direction_mₑ": {"in the ab plane": 0.72, "along c": 1.7}, "hole_density_of_states_mass_mₑ": 1.4, "effective_density_of_valence_states_at_300_K_per_cm3": 4.2e+19, "valence_top_at": "zone-boundary point k = (1, 0, 0)", "distance_to_the_next_valence_band_eV": 0.13}, "structure": {"cell": {"a": 8.534, "c": 7.084}, "sites": [["K", "4c", 0, 0.5, 0], ["Mg", "2a", 0, 0, 0], ["Si", "2b", 0, 0, 0.5], ["Te", "8i", 0.1661, 0.1661, 0.2793]], "relaxed_in": "r²SCAN+rVV10", "starting_structure": "a calculated one from the Alexandria database"}, "ground_state": {"method": "r²SCAN+rVV10", "program": "dft", "energy_above_hull_meV_per_atom": 0, "magnetic_order": "none"}, "notes_on_the_results": {"notes": ["With spin–orbit coupling the valence top is at Γ, so the holes' masses may differ from these."]}, "run_times": {"this_property": ["r²SCAN+rVV10 single point with band energies (8 atoms, 32 k-points, bands at 27 k-points): 9 s on 4 vCPUs (AMD EPYC).", "r²SCAN+rVV10 single point with band energies, 5 runs (8 atoms, 32 k-points): from 8 s (bands at 231 k-points) to 16 s (bands at 320 k-points) on 16 vCPUs (AMD EPYC), summing to 58 s.", "BoltzTraP2, band interpolation and Boltzmann transport (8 atoms, 4 bands, 626 irreducible k-points): 11 s on 4 vCPUs (Intel Xeon).", "Together these used 17 vCPU-minutes."]}}